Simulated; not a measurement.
{"formula": "Sr2CaGa2Ge2", "space_group": "Immm", "property": "optical response and colour of a metal", "method": {"name": "r²SCAN", "program": "dft", "known_error": "In our tests on 21 metals, its reflectance near 633 nm missed the measured one by 4 percentage points in the median, but by 19 to 28 in copper, TiN and AuAl₂, and in an earlier test by 38 in VN."}, "notes": ["The spectrum is that of independent particles, without local fields or spin–orbit coupling. The free electrons' damping isn't calculated, but taken as 0.1 eV. The transitions between bands are smeared by 0.1 eV, and their lifetimes, which would smooth peaks and dips, are left out.", "A reflectance is a flat surface's at normal incidence, and the colour is that of its mirror reflection in daylight. They and ε are means over polarisations. The film is free-standing and has that mean ε, and the sunlight is AM1.5G. The sphere is far smaller than the wavelength, and a value for a range is a mean over photon energy.", "The lowest plasmon is taken as the first energy at which ε₁ rises through zero with an ε₂ under 2, or under 5 if that zero is sharp. The strongest peak of energy loss can lie far higher. Over 8 eV ε₁ often grazes zero, so the plasmon can be many eV wide, and another zero could have counted. Its energy hasn't been tested against measurement."], "values": {"unscreened_plasma_energy_of_free_electrons_eV": 2.51, "least_unscreened_plasma_energy_over_polarisations_eV": 1.05, "polarisation_of_plasmon_and_onset": "along a", "lowest_plasmon_eV": 12.37, "interband_onset_eV": 0.4, "reflectance_percent": {"450 nm": 49, "550 nm": 44, "633 nm": 41, "650 nm": 40}, "permittivity_at_633_nm": {"ε1": 12, "ε2": 13}, "interband_ε2": {"0.5 eV": 2.8, "0.75 eV": 4.3, "1 eV": 8.6, "1.25 eV": 12, "1.5 eV": 11, "2 eV": 13, "3 eV": 13, "5 eV": 6.2}, "colour_CIELAB": {"L*": 72, "a*": -1, "b*": -5, "C*": 5}, "sunlight_absorbed_by_an_opaque_piece_percent": 58, "daylight_through_a_10_nm_film_percent": 27, "width_of_hyperbolic_range_eV": 0.48, "absorption_of_a_small_sphere_in_water_um2_per_um3": {"400 to 700 nm": 11, "700 to 1350 nm": 4.3}, "mean_interband_ε2_from_800_to_2500_nm": 8.1}, "structure": {"cell": {"a": 4.164, "b": 4.699, "c": 18.935}, "sites": [["Sr", "4i", 0, 0, 0.1817], ["Ca", "2b", 0, 0.5, 0.5], ["Ga", "4j", 0.5, 0, 0.4369], ["Ge", "4i", 0, 0, 0.362]], "relaxed_in": "r²SCAN", "starting_structure": "a calculated one, made by putting other elements into a structure from the Materials Project or the Crystallography Open Database and relaxing it with the learned potential PET-OMat"}, "ground_state": {"method": "r²SCAN", "program": "dft", "energy_above_hull_meV_per_atom": 27, "magnetic_order": "none"}, "notes_on_the_results": {"notes": ["The free electrons' plasma energy is 2.51 eV (3.1 along a, 2.8 along b and 1.1 along c). The plasmon is given for light polarised along a, where the crystal conducts best. That polarisation's ε₁ first rises through zero at 0.70 eV, but with an ε₂ of 5.2 that is too damped to count as a plasmon. The lowest zero that is sharp, or has little loss, is the plasmon at 12.37 eV.", "Up to 8 eV, the mean ε₂ of the transitions between bands has a local peak of 18 at 2.6 eV. For light polarised along a, the ε₂ of the transitions between bands first reaches 1 at 0.40 eV. A clear window, in which it stays under 1 just above the plasmon, is looked for only where the plasmon lies under 5 eV.", "At 633 nm, by axis, ε is 14 + 18i along a, 9.8 + 5.2i along b and 13 + 16i along c. Depending on the polarisation, it reflects 47% along a, 30% along b and 45% along c, a contrast of 17 points.", "Between 0.5 and 5 eV, a small sphere of it in water absorbs with its most prominent peak at 0.79 eV, where its cross-section for each volume is 10 μm² per μm³ and ε is −3.1 + 3.4i for the polarisation that absorbs most. By 5 eV that cross-section has risen further, to 81. The sphere's plasmon needs ε₁ near −3.5 and a small ε₂.", "From 0.3 eV, the lowest energy that is looked at, to 0.78 eV the crystal is hyperbolic: ε₁ is negative for one polarisation and positive for another, and in both larger in size than ε₂. The loss matters least at 0.38 eV, where ε is −45 + 18i along a, −47 + 22i along b and 20 + 3.8i along c. Its upper end is set by the negative ε₁, and just beyond it ε is −3.1 + 3.4i along b."]}, "run_times": {"this_property": ["r²SCAN single point with independent-particle optics (7 atoms, 392 k-points, 196-point k-mesh for the optics, 110 bands, k·p interpolation between the k-points): 70 s on 4 vCPUs (AMD EPYC)."]}}